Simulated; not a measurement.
{"formula": "Ag4Al7", "space_group": "Cm", "property": "orbital make-up of the electronic states", "method": {"name": "r²SCAN, with Löwdin's projections of the states", "program": "our DFT code", "known_error": "In our tests on 61 crystals, our DFT code and VASP agreed within 0.05 eV on a centre and 1 point on a share nine times in ten, but another choice of orbitals often changes a share by 10 to 60% of itself, and typically moves a centre by 0.1 eV, or by 0.3 for an early metal's d and 0.7 for a metal's p."}, "notes": ["Our DFT code projects the states on free atoms' orbitals, made orthogonal by Löwdin's method, and our own script averages over energy, so counts and shares are approximate.", "A shell's centre is the mean energy of the middle 80% of its filled states, over all its element's atoms, and its marks are the means around their 10% and 90% points. Its count includes its share of the bonds, so a formally empty shell has one too.", "Energies are from the Fermi level, and states are counted down to −12 eV, or −17 for Al 3p. A shell may have gaps between its marks, so its centre is a mean and needn't be a level. Weight in a distant band can pull a mark far out, and the centre too.", "Densities of states are of both spins, and are converged to about 5%, except beside narrow peaks and in dips. Those at the Fermi level are averaged over about 0.1 eV, so beside a steep edge they take in its tail."], "caution": "Some of these results are doubtful; see the notes after them.", "structure": {"cell": {"a": 14.279, "b": 3.987, "c": 6.543, "beta": 103.55}, "sites": [["Ag", "2a", 0, 0, 0], ["Ag", "2a", 0.0853, 0, 0.4497], ["Ag", "2a", 0.1857, 0, 0.9055], ["Ag", "2a", 0.7299, 0, 0.6152], ["Al", "2a", 0.2725, 0, 0.3506], ["Al", "2a", 0.3656, 0, 0.8112], ["Al", "2a", 0.4529, 0, 0.2675], ["Al", "2a", 0.5475, 0, 0.7252], ["Al", "2a", 0.6368, 0, 0.1744], ["Al", "2a", 0.8175, 0, 0.0763], ["Al", "2a", 0.9087, 0, 0.5401]], "relaxed_in": "r²SCAN", "starting_structure": "a calculated one from the Alexandria database"}, "values": {"filled_shells": {"Ag 4d": {"electrons_per_atom": 9.7, "centre_eV": -5.87, "lower_mark_eV": -7.0, "upper_mark_eV": -4.4}, "Al 3p": {"electrons_per_atom": 2.3, "centre_eV": -4.32, "lower_mark_eV": -8.4, "upper_mark_eV": -0.9}}, "states_at_the_fermi_level_per_eV_per_atom": 0.3, "mean_states_per_eV_per_atom_in_ranges_from_the_fermi_level": {"−1.5 to 0 eV": 0.33, "−0.3 to 0 eV": 0.31, "0 to 0.3 eV": 0.3, "0 to 1.5 eV": 0.33}, "shares_at_the_fermi_level_percent": {"Al 3p": 52, "Ag 4d": 8, "the rest": 40}, "states_at_the_fermi_level_per_eV_per_atom_of_its_element": {"Ag 4d": 0.061, "Al 3p": 0.24}}, "ground_state": {"method": "r²SCAN", "program": "our DFT code", "energy_above_hull_meV_per_atom": 61, "magnetic_order": "none"}, "notes_on_the_results": {"notes": ["Within 1.5 eV of the Fermi level the density of states, per eV and atom and averaged over about 0.1 eV, is highest (0.39) at +1.35 eV. Within 1.5 eV of the Fermi level it is lowest (0.29) at +0.10 eV.", "The rest of the states lies in shells that aren't named, such as most elements' outer s, or in no orbital, as between the atoms. At the Fermi level it is so large that the named shells are a poor description. Most metals' empty p shells aren't projected on, so their neighbours' counts and shares take in part of that weight.", "The remaining notes are on the crystal's structure and ground state.", "Another structure of this formula, one from Alexandria in space group C2/m, lies 45 meV per atom below the crystal."]}, "run_times": {"this_property": ["Our DFT code, r²SCAN single point with density of states (11 atoms, 486 k-points, 3,179-point k-mesh for the density of states): 1.9 min on 16 vCPUs (Intel Xeon)."]}}